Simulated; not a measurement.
{"reaction": "ScH3 + NH3 → ScH2(NH2) + H2", "what": "Exchange of H in scandium trihydride with NH3, in the gas", "ligands": {"NH2": "amido"}, "about": "Each species is calculated as one uncharged molecule in vacuum, in its lowest form found, whatever its form in a real solid, liquid or vapour. Molecules are chosen to fill series, and some have never been made.", "series": ["Exchange of H in MH3 with NH3, in the gas", "Exchange of X in ScX3 with NH3, in the gas"], "method": {"program": "Our DFT code, in Gaussian basis sets, with all electrons and scalar relativity (X2C).", "structures": "Shapes, conformers and spins were searched with the learned potential OrbMol-v2. The lowest few of each spin were then relaxed in PBE0-D3(BJ), which also gave the harmonic vibrations. That used x2c-TZVPPall on C and H, and the energies' basis on other atoms.", "energies": "Single points on those structures, each with a search for lower electronic states, in x2c-TZVPPall (quadruple zeta from K on) with added diffuse functions, and with no counterpoise correction. Open shells are unrestricted, and so is a singlet where that lowers it. Each species has the spin that is lowest in ωB97M-V, which is the main method. ωB97M(2) is a double hybrid.", "CCSD(T)": "On restricted Hartree–Fock orbitals, in x2c-TZVPPall, plus MP2's change on going to x2c-QZVPPall with added diffuse functions. Hf to Hg instead have cc-pwCVTZ-PP and cc-pwCVQZ-PP, with core potentials. The valence is correlated, with any shells just under it, and the rest is frozen. It isn't extrapolated to a complete basis.", "ωB97M-V in PySCF": "A repeat in a second code, PySCF, on the same structures, in def2-TZVPPD, which has core potentials beyond Kr and otherwise no relativity.", "thermal_terms": "An ideal gas at 1 bar, of rigid rotors with PBE0-D3(BJ)'s unscaled harmonic vibrations. The entropy of modes under about 100 cm⁻¹ is damped by Grimme's formula. Only one conformer counts, so entropies and free energies of floppy molecules are rough. All the methods share these terms, and the spin–orbit shift.", "charges_and_bond_orders": "Intrinsic charges and spin populations come from our DFT code's own form of intrinsic atomic orbitals, and bond orders are Wiberg–Mayer indices in similar orbitals.", "spin_orbit_coupling": "Only degenerate radicals' first-order lowering is counted, from their PBE0 orbitals, or for a free atom from our DFT code's built-in PBE atom."}, "check_against_measurements": "This reaction counts as unchecked, as the check had too few cases like it. On 30 measured exchange enthalpies (nearly all the mean, per ligand, of replacing all of a centre's halides, methyls or hydrides with HF or water), ωB97M-V is off by a mean of 5 kJ/mol (11%), and passes the marks that were set beforehand.", "check_of_the_search": "Of 139 random reactions that were searched again, with 2.5 times the effort and other random starts, 0 of 263 species and 2 of 32 saddles came out over 4 kJ/mol lower. The largest fall in a barrier was 41 kJ/mol (13%). The reaction enthalpies moved by a mean of 0.1 kJ/mol (0.04%). That leaves out 1 whose repeat hadn't ended.", "products_less_reactants": {"enthalpy_at_298_K_kJ_per_mol": {"ωB97M-V": -116.0, "PBE0-D3(BJ)": -117.7, "r²SCAN-D4": -128.7, "ωB97M(2)": -122.4, "CCSD(T)": -124.9, "ωB97M-V in PySCF": -115.8}, "agreement": "The 6 values agree on its sign. They span 13 kJ/mol, or 11% of ωB97M-V's.", "its_parts_kJ_per_mol": {"ωB97M-V electronic energy": -105.9, "spin–orbit shift": 0.0, "PBE0-D3(BJ) zero-point energy": -11.8, "heating to 298 K": 1.7}, "PBE0-D3(BJ)_entropy_at_298_K_J_per_mol_K": -17, "ωB97M-V_Gibbs_energy_at_1_bar_kJ_per_mol": {"298 K": -111, "500 K": -109, "700 K": -108}, "D3(BJ)_dispersion's_part_of_PBE0's_value_kJ_per_mol": -2.1}, "barrier": {"path": "One step, in the reactant's spin, in which one molecule of the co-reactant binds to the centre, and passes a hydrogen to the leaving ligand's donor atom. No other mechanism was searched, and one may be faster. Any complex of the two reactants isn't calculated here. Where a Lewis acid meets a base such as NH3 or H2O, the barrier from their complex can be higher by 100 kJ/mol or more.", "search": "It's the lowest found in 16 tries with the learned potential OrbMol-v2, refined in PBE0-D3(BJ). It was followed downhill to both sides in PBE0-D3(BJ) too.", "check_against_measurements": "This kind of step is unchecked, as the check had no such case. A check on 9 measured activation energies (of β-hydride elimination from alkyls of B, Al and Ga, and of the decay of SiH4, Si2H6 and GeH4) missed its marks, as only 5 gave a saddle in PBE0. With ωB97M-V added for such saddles, 9 of the same cases give one, and ωB97M-V is off by a mean of 10 kJ/mol (6.3%), and most on Si2H6, whose saddle lies under its products. Its changes between like molecules are 83% off, and too few are clear for a verdict.", "notes": ["The saddle lies below the separate reactants, which first bind to each other."], "from_the_separate_reactants_to_the_saddle_without_tunnelling": {"enthalpy_at_298_K_kJ_per_mol": {"ωB97M-V": -70.0, "PBE0-D3(BJ)": -88.0, "r²SCAN-D4": -98.7, "ωB97M(2)": -76.3, "CCSD(T)": -82.1, "ωB97M-V in PySCF": -70.1}, "agreement": "The 6 values agree on its sign. They span 29 kJ/mol, or 41% of ωB97M-V's.", "its_parts_kJ_per_mol": {"ωB97M-V electronic energy": -64.6, "spin–orbit shift": 0.0, "PBE0-D3(BJ) zero-point energy": 1.2, "heating to 298 K": -6.7}, "PBE0-D3(BJ)_entropy_at_298_K_J_per_mol_K": -137, "ωB97M-V_Gibbs_energy_at_1_bar_kJ_per_mol": {"298 K": -29, "500 K": -2, "700 K": 25}, "D3(BJ)_dispersion's_part_of_PBE0's_value_kJ_per_mol": -5.3}, "saddle_in_PBE0-D3(BJ)": {"imaginary_wavenumber_cm⁻¹": 1122, "breaking": [{"bond": "N–H", "length_Å": 1.375, "order": 0.38}, {"bond": "Sc–H", "length_Å": 2.003, "order": 0.35}], "forming": [{"bond": "H–H", "length_Å": 1.02, "order": 0.46}, {"bond": "Sc–N", "length_Å": 2.078, "order": 0.7}], "moving_hydrogen's_intrinsic_charge_e": 0.17, "centre's_intrinsic_charge_e": 1.22, "atoms_Å": "Sc 0.000 0.000 0.000; H 1.938 -0.258 0.435; H -0.742 -1.361 -0.964; H -0.992 0.695 1.366; N 1.171 1.347 -1.063; H 1.881 0.503 -0.243; H 1.504 1.216 -2.011; H 1.373 2.299 -0.783"}}, "rates": {"method": "Transition-state theory for this one path, with no tunnelling or recrossing, for a free precursor molecule in 100 Pa of the co-reactant. It's capped where the step or its reverse would outrun the collisions of hard spheres 5 Å across. Where the two bind by over about 90 kJ/mol, most of the precursor can be held as their complex, and reacts more slowly than this. It's the forward rate alone, in the high-pressure limit, so a small molecule at a reactor's pressure can be far slower, and a surface far faster. The rates aren't checked against measurements, and an error of 10 kJ/mol changes one 8-fold at 300 °C. The methods share their entropies, whose error can be tenfold too, and isn't in the spread.", "200 °C": "In every method it's at the cap that the reactants' meeting sets, 10^7.0 per s, so the energies don't limit it.", "300 °C": "In every method it's at the cap that the reactants' meeting sets, 10^7.0 per s, so the energies don't limit it.", "400 °C": "In every method it's at the cap that the reactants' meeting sets, 10^7.0 per s, so the energies don't limit it."}, "species": [{"species": "ScH3", "name": "scandium trihydride", "formula": "H3Sc", "spin": "singlet", "starts_relaxed": {"by the learned potential": 16, "by DFT, until clearly higher": 3}, "in_PBE0-D3(BJ)": {"bonds_to_the_centre": [{"ligand": "H", "count": 3, "distances_Å": {"Sc–H": 1.817}, "bond_order": 0.81, "relaxed_force_constant_N_per_m": 141, "ligand's_intrinsic_charge_e": -0.44}], "angles_degrees": {"H–Sc–H": [120]}, "centre's_charge_e": {"intrinsic": 1.31, "Bader": 1.91}, "dipole_moment_D": 0.04, "highest_filled_level_eV": -7.53, "orbital_gap_eV": 5.16, "zero_point_energy_kJ_per_mol": 36.2, "entropy_at_298_K_J_per_mol_K": 229, "strongest_harmonic_infrared_bands_[cm⁻¹,km/mol]": [[131, 837], [605, 213], [1545, 1630]], "atoms_Å": "Sc 0.000 0.000 0.000; H 1.784 -0.206 0.274; H -0.841 -0.983 -1.277; H -0.944 1.177 1.013"}}, {"species": "NH3", "name": "ammonia", "formula": "H3N", "smiles": "N", "spin": "singlet"}, {"species": "ScH2(NH2)", "name": "amidodihydridoscandium", "formula": "H4NSc", "spin": "singlet", "starts_relaxed": {"by the learned potential": 24, "by DFT, until clearly higher": 3}, "in_PBE0-D3(BJ)": {"bonds_to_the_centre": [{"ligand": "H", "count": 2, "distances_Å": {"Sc–H": 1.839}, "bond_order": 0.78, "relaxed_force_constant_N_per_m": 134, "ligand's_intrinsic_charge_e": -0.45}, {"ligand": "NH2", "count": 1, "distances_Å": {"Sc–N": 1.955}, "bond_order": 1.06, "relaxed_force_constant_N_per_m": 296, "ligand's_intrinsic_charge_e": -0.41}], "angles_degrees": {"H–Sc–H": [122], "H–Sc–N": [119]}, "centre's_charge_e": {"intrinsic": 1.31, "Bader": 1.95}, "dipole_moment_D": 2.17, "highest_filled_level_eV": -7.07, "orbital_gap_eV": 5.26, "zero_point_energy_kJ_per_mol": 88.7, "entropy_at_298_K_J_per_mol_K": 275, "strongest_harmonic_infrared_bands_[cm⁻¹,km/mol]": [[197, 471], [525, 270], [706, 304], [1505, 813], [1565, 353]], "atoms_Å": "Sc 0.000 0.000 0.000; H -1.104 1.426 -0.358; H -0.289 -1.117 1.433; N 1.525 -0.339 -1.175; H 2.198 -1.090 -1.079; H 1.789 0.205 -1.987"}}, {"species": "H2", "name": "hydrogen", "formula": "H2", "smiles": "[H][H]", "spin": "singlet"}], "run_times": ["search over shapes, conformers and spins, with the learned potential OrbMol-v2, 4 runs (2 to 6 atoms): 10 to 21 s each on 4 vCPUs (AMD EPYC).", "PBE0-D3(BJ) relaxations and vibrations, in our DFT code, 4 runs (2 to 6 atoms): 3 to 115 s each on 4 vCPUs (AMD EPYC).", "single points in four functionals, with PBE0's charges and bond orders, in our DFT code, 5 runs (2 to 8 atoms): 10 to 71 s each on 4 vCPUs (AMD EPYC).", "CCSD(T) in a triple-zeta basis, and MP2 in a quadruple-zeta one, in our DFT code, 3 runs (2 to 4 atoms): 3 to 9 s each on 4 vCPUs (AMD EPYC).", "CCSD(T) in a triple-zeta basis, and MP2 in a quadruple-zeta one, in our DFT code, 2 runs (6 to 8 atoms): 13 to 15 s each on 8 vCPUs (AMD EPYC).", "search for the saddle point, with the learned potential OrbMol-v2 (8 atoms): 64 s on 4 vCPUs (AMD EPYC).", "PBE0-D3(BJ) saddle search and vibrations, in our DFT code (8 atoms): 149 s on 4 vCPUs (AMD EPYC)."]}